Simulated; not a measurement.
{"formula": "La3AlO6", "space_group": "Cmc2_1", "property": "surface energy and band edges", "of": {"face": "(1 1 0)", "termination": "O, with La at 0.25 Å and O at 0.44 Å beneath it as cut"}, "method": {"name": "r²SCAN on a slab, with HSE06 for the band edges that are marked so", "program": "dft", "known_error": "In our tests on ten faces, ionisation energies were on average 0.4 eV off in HSE06 and 0.8 in r²SCAN, and up to 1.1 and 1.7 too low (MgO), and seven faces' affinities 0.3 and 0.4 eV off on average, and up to 0.9 and 1.2; the surface energy is untested."}, "notes": ["The band edges are the crystal's own, and leave out the face's states in the gap.", "The cut breaks 18.9 La–O (2.53 to 2.75 Å) bonds per nm², for the two new faces together.", "The slab is bare and stoichiometric. A learned potential (PET-OMat) chose its cut and starting positions, from which r²SCAN relaxed it, with its middle held. A reconstruction may have been missed.", "The remaining notes are on the crystal's structure and ground state.", "The gap in r²SCAN is typically 20 to 30% too narrow, by our tests."], "caution": "Some of these results are doubtful; see the notes after them.", "structure": {"cell": {"a": 9.367, "b": 11.782, "c": 5.637}, "sites": [["La", "4a", 0, 0.1062, 0], ["La", "8b", 0.1929, 0.3924, 0.0357], ["Al", "4a", 0, 0.307, 0.5763], ["O", "4a", 0, 0.2875, 0.2642], ["O", "4a", 0, 0.4487, 0.6876], ["O", "8b", 0.147, 0.2418, 0.726], ["O", "8b", 0.159, 0.0107, 0.2715]], "relaxed_in": "r²SCAN", "starting_structure": "a calculated one from the Materials Project", "slab": {"atoms": 60, "thickness_A": 22.0, "surface_cell": {"a": 5.64, "b": 7.53, "gamma": 90.0}}}, "values": {"surface_energy_J_per_m2": 0.89, "ionisation_energy_eV": 5.0, "electron_affinity_eV": 0.28, "ionisation_energy_hse06_eV": 5.61, "electron_affinity_hse06_eV": -0.19, "gap_at_face_eV": 3.58, "filled_surface_states_above_valence_top_eV": 0.23, "empty_surface_states_below_conduction_bottom_eV": 0.91, "tensile_surface_stress_averaged_over_directions_N_per_m": 0.1, "outer_atoms_move_out_from_slab_middle_A": {"O": -0.34}}, "ground_state": {"method": "r²SCAN", "program": "dft", "energy_above_hull_meV_per_atom": 23, "magnetic_order": "none"}, "notes_on_the_results": {"notes": ["The lowest of the face's empty states lies only 1.19 eV under the vacuum level, and so may reach well outside the face."]}, "run_times": {"this_property": ["The learned potential PET-OMat, first guess at the structure, which DFT may not use (20 atoms): 7 s on 4 vCPUs (AMD EPYC).", "The learned potential PET-OMat, screening and relaxations of candidate slabs, 4 runs (at most 128 atoms): from 1.8 min (1 face) to 11 min (13 faces) on 16 vCPUs (AMD EPYC), summing to 20 min.", "r²SCAN relaxation in a fixed cell, 6 runs (cell with vacuum): from 25 s (40 atoms, 9 k-points, 5 steps) to 2.1 min (120 atoms, 4 k-points, 7 steps) on 16 vCPUs (AMD EPYC), summing to 7.7 min.", "r²SCAN single point, 13 runs: from 14 s (40 atoms, 12 k-points, cell with vacuum) to 15 min (120 atoms, 32 k-points, cell with vacuum) on 16 vCPUs, summing to 40 min.", "r²SCAN single point, 5 runs: from 15 s (20 atoms, 48 k-points) to 56 s (40 atoms, 30 k-points) on 4 vCPUs (AMD EPYC), summing to 2.6 min.", "r²SCAN single point with band energies, 3 runs (cell with vacuum): from 76 s (60 atoms, 12 k-points, bands at 22 k-points) to 3.6 min (120 atoms, 6 k-points, bands at 12 k-points) on 16 vCPUs (AMD EPYC), summing to 8.0 min.", "r²SCAN single point with band energies, 2 runs (20 atoms, bands at 1 k-point): 11 s (16 k-points) and 14 s (36 k-points) on 4 vCPUs (AMD EPYC).", "HSE06 single point (20 atoms, 16 k-points): 19 s on 16 vCPUs (Intel Xeon).", "HSE06 single point, 2 runs (cell with vacuum): 11 min (40 atoms, 6 k-points) and 44 min (60 atoms, 3 k-points) on 16 vCPUs (AMD EPYC).", "HSE06 single point (80 atoms, 4 k-points, cell with vacuum): 4.4 h on 32 vCPUs (AMD EPYC).", "Together these used 177 vCPU-hours.", "These runs were for 5 cuts of its faces together."]}}